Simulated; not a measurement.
{"formula": "CsLiF2", "space_group": "C2/c", "property": "band gap under pressure", "method": {"name": "r²SCAN, from cells of slightly less and more volume with the shape and atoms relaxed, at 0 K", "program": "dft", "known_error": "In our tests of r²SCAN on nine mostly stiff crystals without moments, the gap's dE/d ln V was on average 1.0 eV from the measured one and its dE/dP 7 meV per GPa, though a soft crystal's error per GPa can be many times that."}, "notes": ["The remaining notes are on the crystal's structure and ground state.", "The gap of a halide in r²SCAN is typically 25 to 35% too narrow, by our tests."], "values": {"gap_slope_with_pressure_meV_per_GPa": 189, "gap_slope_with_log_volume_eV": -6.02, "least_direct_gap_slope_with_log_volume_eV": -6.2, "hydrostatic_bulk_modulus_GPa": 31.8}, "structure": {"cell": {"a": 5.999, "b": 11.65, "c": 8.116, "beta": 93.58}, "sites": [["Cs", "8f", 0.239, 0.0919, 0.4305], ["Li", "8f", 0.2466, 0.2005, 0.8613], ["F", "4e", 0, 0.3219, 0.25], ["F", "4e", 0, 0.8637, 0.25], ["F", "8f", 0.2264, 0.356, 0.9231]], "relaxed_in": "r²SCAN", "starting_structure": "a measured one from the Crystallography Open Database"}, "ground_state": {"method": "r²SCAN", "program": "dft", "energy_above_hull_meV_per_atom": 0, "band_gap_eV": 7.4, "magnetic_order": "none"}, "notes_on_the_results": {"notes": ["With 2% less and more volume (steps of 0.02 in ln V), and the shape and atoms relaxed, the pressure changes by +0.67 and −0.60 GPa, which is a bulk modulus of 31.8 GPa. Each 1% of volume changes a by 0.27%, b by 0.49% and c by 0.24%, and the angles too.", "The r²SCAN gap changes by +121 meV when squeezed and by −120 meV when stretched, so dE/d ln V is −6.02 eV and dE/dP is 189.3 meV per GPa.", "The least direct gap changes by +125 meV when squeezed and by −123 meV when stretched, so its dE/d ln V is −6.20 eV and its dE/dP is 194.9 meV per GPa."]}, "run_times": {"this_property": ["r²SCAN relaxation in a fixed cell, 7 runs (16 atoms, 160 k-points): from 8 s (1 step) to 23 s (4 steps) on 16 vCPUs (AMD EPYC), summing to 1.8 min.", "r²SCAN single point with band energies, 3 runs (16 atoms, 45 k-points, bands at 53 k-points): 7 to 8 s each on 16 vCPUs (AMD EPYC), summing to 23 s.", "Together these used 35 vCPU-minutes."]}}